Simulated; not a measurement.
{"formula": "NiPdAl", "space_group": "P4/nmm", "property": "Bader charges", "method": {"name": "r²SCAN, with Bader's analysis of the density", "program": "our DFT code", "known_error": "In our tests on over 100 crystals, our DFT code's and VASP's mean charges of an element differed by 0.01 e in the median, and by about 0.3 e at most, in perchlorates, where our DFT code's match a calculation with all the electrons."}, "notes": ["A Bader charge is not an oxidation state: in a salt it's usually smaller, and in an alloy it also counts how the atoms share the space.", "Our own script averages the atoms' charges, and gives any maximum of the density on a bond between two like atoms of a non-metal or metalloid to those atoms.", "Electrons between the atoms, as in an electride, count as an atom's unless the density has a maximum there."], "values": {"mean_charges_e": {"Ni": -0.86, "Pd": -1.06, "Al": 1.92}, "mean_basin_volumes_Å3": {"Ni": 14.0, "Pd": 19.9, "Al": 5.7}}, "structure": {"origin_choice": 2, "cell": {"a": 3.506, "c": 6.434}, "sites": [["Ni", "2a", 0.75, 0.25, 0], ["Pd", "2c", 0.25, 0.25, 0.3575], ["Al", "2c", 0.25, 0.25, 0.7463]], "relaxed_in": "r²SCAN", "starting_structure": "a calculated one from the Alexandria database"}, "ground_state": {"method": "r²SCAN", "program": "our DFT code", "energy_above_hull_meV_per_atom": 92, "magnetic_order": "none"}, "run_times": {"this_property": ["Our DFT code, r²SCAN single point with Bader charges (6 atoms, 1,152 k-points): 24 s on 4 vCPUs (AMD EPYC)."]}}